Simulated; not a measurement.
{"formula": "HfTeSe", "space_group": "C2/m", "property": "surface energy and work function", "of": {"face": "(1 0 0)", "termination": "Te, with Se at 0.28 Å beneath it as cut"}, "method": {"name": "r²SCAN+rVV10 on a slab", "program": "dft", "known_error": "In our r²SCAN tests, work functions were 0.2 eV too low on average and up to 0.7 (37 faces of 16 crystals), and five elements' mean surface energies within 21% of measurement; compounds' are untested."}, "notes": ["The surface stress is rough: in our test on one face of a metal, it went from 0.8 to 1.9 N/m with the mesh and the thickness.", "Layers, chains or molecules can stay where the learned potential left them, with forces under the limit, so the outer atoms' moves are unsure.", "The cut breaks no bond between nearest neighbours.", "The slab is bare and stoichiometric. A learned potential (PET-OMat) chose its cut and starting positions, from which r²SCAN+rVV10 relaxed it. A reconstruction may have been missed, and no other thickness was tried.", "The values leave out spin–orbit coupling."], "caution": "The crystal's structure or ground state is in some doubt; see the notes after the results.", "values": {"surface_energy_J_per_m2": 0.16, "cleavage_energy_meV_per_A2": 19.7, "work_function_eV": 4.97, "tensile_surface_stress_averaged_over_directions_N_per_m": 0.0, "outer_atoms_move_out_from_slab_middle_A": {"Te": 0.01}}, "structure": {"cell": {"a": 14.508, "b": 3.871, "c": 6.683, "beta": 115.22}, "sites": [["Hf", "4i", 0.2502, 0, 0.2592], ["Te", "4i", 0.1137, 0, 0.7936], ["Se", "4i", 0.3649, 0, 0.6938]], "relaxed_in": "r²SCAN+rVV10", "starting_structure": "a calculated one from the Alexandria database", "slab": {"atoms": 12, "thickness_A": 13.1, "surface_cell": {"a": 3.87, "b": 6.68, "gamma": 90.0}}}, "ground_state": {"method": "r²SCAN+rVV10", "program": "dft", "energy_above_hull_meV_per_atom": 4, "magnetic_order": "none"}, "notes_on_the_results": {"notes": ["The slab has a gap of 0.16 eV, at whose middle the Fermi level is taken.", "The remaining notes are on the crystal's structure and ground state.", "In r²SCAN+rVV10, a gap as narrow as this crystal's is often half the real one, or less.", "Spin–orbit coupling takes the ground state's density of states at the Fermi level from 0.00 to 0.04 per eV per atom."]}, "run_times": {"this_property": ["The learned potential PET-OMat, first guess at the structure, which DFT may not use (6 atoms): 11 s on 4 vCPUs (AMD EPYC).", "The learned potential PET-OMat, screening and relaxations of candidate slabs (at most 112 atoms, 14 faces): 2.0 min on 16 vCPUs (AMD EPYC).", "r²SCAN+rVV10 relaxation in a fixed cell (12 atoms, 60 k-points, cell with vacuum, 4 steps): 19 s on 16 vCPUs (AMD EPYC).", "r²SCAN+rVV10 single point, 2 runs: 23 s (12 atoms, 126 k-points, cell with vacuum) and 29 s (6 atoms, 1,260 k-points) on 16 vCPUs (AMD EPYC).", "r²SCAN+rVV10 single point with band energies (12 atoms, 126 k-points, bands at 26 k-points, cell with vacuum): 24 s on 16 vCPUs (AMD EPYC).", "Together these used 58 vCPU-minutes."]}}